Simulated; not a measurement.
{"series": "A molecule breaks one of a surface atom's bonds (the etchant: HF; the proton's relay: none; the surface: α-cristobalite SiO₂(101) with 4.9 single silanols per nm²; the site: 1; the atom's end groups: F; the atom's bonds to the solid: 3; the kind of bond: one to the solid)", "what_changes": "the atom's replaced neighbours, and where an atom has unlike bonds the one that breaks", "about": "These values are gathered from the members' own records, and the series may have further members that aren't given here. A pair of members is compared in the methods that have both. The methods disagree on it if two put it in opposite orders, each by more than any stated margin, and it's otherwise too close to tell if one is within that margin. Signs are counted likewise. A percentage is null where the mean size is within the margin. Agreement between methods doesn't show that they're right.", "quantities": [{"quantity": "the barrier from the lowest earlier minimum on the surface to the saddle, in eV", "methods_and_checks": ["Plane-wave PAW DFT on slabs in the DFT code, with no zero-point terms. A learned potential proposed the structures, r²SCAN+rVV10 converged them, and any other method is a single point on those. Where 17 saddles from the same search were set against experiments, mostly for small molecules on silicon and metals, r²SCAN+rVV10's energy from the gas was off by 0.38 eV on average (70% of their mean size), and too low in 16. Against seven measured activation energies of eliminations from silanes, halodisilanes and germanes in the gas, r²SCAN+rVV10 with zero-point terms was off by 0.18 eV on average (8%), and missed our mark on the changes between like reactions (0.28 eV off, or about 100% of their mean size). On those molecules ωB97M-V (7%) and CCSD(T) (5%) met our marks. The highest step of one atom's removal didn't predict the measured activation energies of eight whole etches of Si and SiO₂, and missed our mark. Three of those, all by halogens or their atoms, had a stage for which no path to a stable product was found, and the other five were off by 0.8 eV on average (about 80%). RPBE has no dispersion term, so can put a state that dispersion binds, as it does a large adsorbed molecule, far too high. The methods' agreement is therefore also counted without it. A value “on a cluster” is a hybrid's on the slab, corrected to the named method on a cluster that is cut from it, and so isn't independent of that hybrid's."], "members": [{"member": "1 CH₂, bond to *CH₂ (a back bond)", "r²SCAN+rVV10": 2.33, "CCSD(T) on a cluster": 2.57, "HSE06-D3(BJ)": 2.46, "rev-vdW-DF2": 2.32, "RPBE": 2.38, "ωB97M-V": 2.46}, {"member": "1 NH, bond to *NH (a back bond)", "note": "The bond may stay as a dative one, so this is an addition across it.", "r²SCAN+rVV10": 1.2, "CCSD(T) on a cluster": 1.41, "HSE06-D3(BJ)": 1.27, "rev-vdW-DF2": 1.16, "RPBE": 1.18, "ωB97M-V": 1.3}, {"member": "1 S, bond to *O (a back bond)", "r²SCAN+rVV10": 1.62, "CCSD(T) on a cluster": 1.79, "HSE06-D3(BJ)": 1.73, "rev-vdW-DF2": 1.6, "RPBE": 1.71, "ωB97M-V": 1.68}, {"member": "2 CH₂, bond to *CH₂ (a back bond)", "r²SCAN+rVV10": 2.17, "CCSD(T) on a cluster": 2.45, "HSE06-D3(BJ)": 2.31, "rev-vdW-DF2": 2.19, "RPBE": 2.3, "ωB97M-V": 2.33}, {"member": "2 NH, bond to *NH (a back bond)", "note": "Its own record lists a doubt. The bond may stay as a dative one, so this is an addition across it.", "r²SCAN+rVV10": 0.98, "CCSD(T) on a cluster": 1.18, "HSE06-D3(BJ)": 1.06, "rev-vdW-DF2": 0.94, "RPBE": 0.99, "ωB97M-V": 1.08}, {"member": "3 NH, bond to *NH (a back bond)", "r²SCAN+rVV10": 1.07, "CCSD(T) on a cluster": 1.25, "HSE06-D3(BJ)": 1.14, "rev-vdW-DF2": 1.02, "RPBE": 1.1, "ωB97M-V": 1.16}, {"member": "none, bond to *O (a back bond)", "r²SCAN+rVV10": 1.52, "CCSD(T) on a cluster": 1.71, "HSE06-D3(BJ)": 1.61, "rev-vdW-DF2": 1.5, "RPBE": 1.59, "ωB97M-V": 1.6}], "agreement": {"margin": 0.03, "all methods but CCSD(T) on a cluster and RPBE": {"on_each_member's_sign": {"agree": 7, "disagree": 0}, "on_each_pair's_order": {"agree": 21, "disagree": 0}}, "all methods": {"on_each_member's_sign": {"agree": 7, "disagree": 0}, "on_each_pair's_order": {"agree": 21, "disagree": 0}}, "HSE06-D3(BJ) against r²SCAN+rVV10": {"on_each_member's_sign": {"agree": 7, "disagree": 0}, "on_each_pair's_order": {"agree": 21, "disagree": 0}, "mean_difference": 0.0986, "mean_absolute_difference_as_percent_of_the_mean_size": 6.3, "mean_absolute_difference_in_changes_between_members_as_percent_of_their_mean_size": 5.4}, "rev-vdW-DF2 against r²SCAN+rVV10": {"on_each_member's_sign": {"agree": 7, "disagree": 0}, "on_each_pair's_order": {"agree": 21, "disagree": 0}, "mean_difference": -0.0229, "mean_absolute_difference_as_percent_of_the_mean_size": 1.8, "mean_absolute_difference_in_changes_between_members_as_percent_of_their_mean_size": 4.3}, "ωB97M-V against r²SCAN+rVV10": {"on_each_member's_sign": {"agree": 7, "disagree": 0}, "on_each_pair's_order": {"agree": 21, "disagree": 0}, "mean_difference": 0.103, "mean_absolute_difference_as_percent_of_the_mean_size": 6.6, "mean_absolute_difference_in_changes_between_members_as_percent_of_their_mean_size": 6.1}, "CCSD(T) on a cluster against r²SCAN+rVV10": {"on_each_member's_sign": {"agree": 7, "disagree": 0}, "on_each_pair's_order": {"agree": 21, "disagree": 0}, "mean_difference": 0.21, "mean_absolute_difference_as_percent_of_the_mean_size": 13.5, "mean_absolute_difference_in_changes_between_members_as_percent_of_their_mean_size": 7.0}, "RPBE against r²SCAN+rVV10": {"on_each_member's_sign": {"agree": 7, "disagree": 0}, "on_each_pair's_order": {"agree": 21, "disagree": 0}, "mean_difference": 0.0514, "mean_absolute_difference_as_percent_of_the_mean_size": 3.7, "mean_absolute_difference_in_changes_between_members_as_percent_of_their_mean_size": 9.7}}}, {"quantity": "the largest rise on the whole way from the reactants to the products, any desorption included, in eV", "methods_and_checks": ["Plane-wave PAW DFT on slabs in the DFT code, with no zero-point terms. A learned potential proposed the structures, r²SCAN+rVV10 converged them, and any other method is a single point on those. Where 17 saddles from the same search were set against experiments, mostly for small molecules on silicon and metals, r²SCAN+rVV10's energy from the gas was off by 0.38 eV on average (70% of their mean size), and too low in 16. Against seven measured activation energies of eliminations from silanes, halodisilanes and germanes in the gas, r²SCAN+rVV10 with zero-point terms was off by 0.18 eV on average (8%), and missed our mark on the changes between like reactions (0.28 eV off, or about 100% of their mean size). On those molecules ωB97M-V (7%) and CCSD(T) (5%) met our marks. The highest step of one atom's removal didn't predict the measured activation energies of eight whole etches of Si and SiO₂, and missed our mark. Three of those, all by halogens or their atoms, had a stage for which no path to a stable product was found, and the other five were off by 0.8 eV on average (about 80%). RPBE has no dispersion term, so can put a state that dispersion binds, as it does a large adsorbed molecule, far too high. The methods' agreement is therefore also counted without it. A value “on a cluster” is a hybrid's on the slab, corrected to the named method on a cluster that is cut from it, and so isn't independent of that hybrid's."], "members": [{"member": "1 CH₂, bond to *CH₂ (a back bond)", "r²SCAN+rVV10": 2.33, "CCSD(T) on a cluster": 2.57, "HSE06-D3(BJ)": 2.46, "rev-vdW-DF2": 2.32, "RPBE": 2.38, "ωB97M-V": 2.46}, {"member": "1 NH, bond to *NH (a back bond)", "note": "The bond may stay as a dative one, so this is an addition across it.", "r²SCAN+rVV10": 1.2, "CCSD(T) on a cluster": 1.41, "HSE06-D3(BJ)": 1.27, "rev-vdW-DF2": 1.16, "RPBE": 1.18, "ωB97M-V": 1.3}, {"member": "1 S, bond to *O (a back bond)", "r²SCAN+rVV10": 1.62, "CCSD(T) on a cluster": 1.79, "HSE06-D3(BJ)": 1.73, "rev-vdW-DF2": 1.6, "RPBE": 1.71, "ωB97M-V": 1.68}, {"member": "2 CH₂, bond to *CH₂ (a back bond)", "r²SCAN+rVV10": 2.17, "CCSD(T) on a cluster": 2.45, "HSE06-D3(BJ)": 2.31, "rev-vdW-DF2": 2.19, "RPBE": 2.3, "ωB97M-V": 2.33}, {"member": "2 NH, bond to *NH (a back bond)", "note": "Its own record lists a doubt. The bond may stay as a dative one, so this is an addition across it.", "r²SCAN+rVV10": 0.98, "CCSD(T) on a cluster": 1.18, "HSE06-D3(BJ)": 1.06, "rev-vdW-DF2": 0.94, "RPBE": 0.99, "ωB97M-V": 1.08}, {"member": "3 NH, bond to *NH (a back bond)", "r²SCAN+rVV10": 1.07, "CCSD(T) on a cluster": 1.25, "HSE06-D3(BJ)": 1.14, "rev-vdW-DF2": 1.02, "RPBE": 1.1, "ωB97M-V": 1.16}, {"member": "none, bond to *O (a back bond)", "r²SCAN+rVV10": 1.52, "CCSD(T) on a cluster": 1.71, "HSE06-D3(BJ)": 1.61, "rev-vdW-DF2": 1.5, "RPBE": 1.59, "ωB97M-V": 1.6}], "agreement": {"margin": 0.03, "all methods but CCSD(T) on a cluster and RPBE": {"on_each_member's_sign": {"agree": 7, "disagree": 0}, "on_each_pair's_order": {"agree": 21, "disagree": 0}}, "all methods": {"on_each_member's_sign": {"agree": 7, "disagree": 0}, "on_each_pair's_order": {"agree": 21, "disagree": 0}}, "HSE06-D3(BJ) against r²SCAN+rVV10": {"on_each_member's_sign": {"agree": 7, "disagree": 0}, "on_each_pair's_order": {"agree": 21, "disagree": 0}, "mean_difference": 0.0986, "mean_absolute_difference_as_percent_of_the_mean_size": 6.3, "mean_absolute_difference_in_changes_between_members_as_percent_of_their_mean_size": 5.4}, "rev-vdW-DF2 against r²SCAN+rVV10": {"on_each_member's_sign": {"agree": 7, "disagree": 0}, "on_each_pair's_order": {"agree": 21, "disagree": 0}, "mean_difference": -0.0229, "mean_absolute_difference_as_percent_of_the_mean_size": 1.8, "mean_absolute_difference_in_changes_between_members_as_percent_of_their_mean_size": 4.3}, "ωB97M-V against r²SCAN+rVV10": {"on_each_member's_sign": {"agree": 7, "disagree": 0}, "on_each_pair's_order": {"agree": 21, "disagree": 0}, "mean_difference": 0.103, "mean_absolute_difference_as_percent_of_the_mean_size": 6.6, "mean_absolute_difference_in_changes_between_members_as_percent_of_their_mean_size": 6.1}, "CCSD(T) on a cluster against r²SCAN+rVV10": {"on_each_member's_sign": {"agree": 7, "disagree": 0}, "on_each_pair's_order": {"agree": 21, "disagree": 0}, "mean_difference": 0.21, "mean_absolute_difference_as_percent_of_the_mean_size": 13.5, "mean_absolute_difference_in_changes_between_members_as_percent_of_their_mean_size": 7.0}, "RPBE against r²SCAN+rVV10": {"on_each_member's_sign": {"agree": 7, "disagree": 0}, "on_each_pair's_order": {"agree": 21, "disagree": 0}, "mean_difference": 0.0514, "mean_absolute_difference_as_percent_of_the_mean_size": 3.7, "mean_absolute_difference_in_changes_between_members_as_percent_of_their_mean_size": 9.7}}}, {"quantity": "the saddle's energy from the gas, in eV", "methods_and_checks": ["Plane-wave PAW DFT on slabs in the DFT code, with no zero-point terms. A learned potential proposed the structures, r²SCAN+rVV10 converged them, and any other method is a single point on those. Where 17 saddles from the same search were set against experiments, mostly for small molecules on silicon and metals, r²SCAN+rVV10's energy from the gas was off by 0.38 eV on average (70% of their mean size), and too low in 16. Against seven measured activation energies of eliminations from silanes, halodisilanes and germanes in the gas, r²SCAN+rVV10 with zero-point terms was off by 0.18 eV on average (8%), and missed our mark on the changes between like reactions (0.28 eV off, or about 100% of their mean size). On those molecules ωB97M-V (7%) and CCSD(T) (5%) met our marks. The highest step of one atom's removal didn't predict the measured activation energies of eight whole etches of Si and SiO₂, and missed our mark. Three of those, all by halogens or their atoms, had a stage for which no path to a stable product was found, and the other five were off by 0.8 eV on average (about 80%). RPBE has no dispersion term, so can put a state that dispersion binds, as it does a large adsorbed molecule, far too high. The methods' agreement is therefore also counted without it. A value “on a cluster” is a hybrid's on the slab, corrected to the named method on a cluster that is cut from it, and so isn't independent of that hybrid's."], "members": [{"member": "1 CH₂, bond to *CH₂ (a back bond)", "r²SCAN+rVV10": 1.61, "CCSD(T) on a cluster": 1.95, "HSE06-D3(BJ)": 1.78, "rev-vdW-DF2": 1.67, "RPBE": 1.97, "ωB97M-V": 1.82}, {"member": "1 NH, bond to *NH (a back bond)", "note": "The bond may stay as a dative one, so this is an addition across it.", "r²SCAN+rVV10": 0.52, "CCSD(T) on a cluster": 0.8, "HSE06-D3(BJ)": 0.65, "rev-vdW-DF2": 0.53, "RPBE": 0.81}, {"member": "1 S, bond to *O (a back bond)", "r²SCAN+rVV10": 0.89, "CCSD(T) on a cluster": 1.16, "HSE06-D3(BJ)": 1.04, "rev-vdW-DF2": 0.93, "RPBE": 1.29, "ωB97M-V": 1.04}, {"member": "2 CH₂, bond to *CH₂ (a back bond)", "r²SCAN+rVV10": 1.48, "CCSD(T) on a cluster": 1.83, "HSE06-D3(BJ)": 1.68, "rev-vdW-DF2": 1.56, "RPBE": 1.94, "ωB97M-V": 1.71}, {"member": "2 NH, bond to *NH (a back bond)", "note": "Its own record lists a doubt. The bond may stay as a dative one, so this is an addition across it.", "r²SCAN+rVV10": 0.31, "CCSD(T) on a cluster": 0.58, "HSE06-D3(BJ)": 0.43, "rev-vdW-DF2": 0.32, "RPBE": 0.62, "ωB97M-V": 0.47}, {"member": "3 NH, bond to *NH (a back bond)", "r²SCAN+rVV10": 0.39, "CCSD(T) on a cluster": 0.64, "HSE06-D3(BJ)": 0.51, "rev-vdW-DF2": 0.4, "RPBE": 0.73, "ωB97M-V": 0.54}, {"member": "none, bond to *O (a back bond)", "r²SCAN+rVV10": 0.85, "CCSD(T) on a cluster": 1.11, "HSE06-D3(BJ)": 0.99, "rev-vdW-DF2": 0.88, "RPBE": 1.23, "ωB97M-V": 0.99}]}, {"quantity": "the adsorption energy, in eV", "methods_and_checks": ["Plane-wave PAW DFT on slabs in the DFT code, with no zero-point terms. A learned potential proposed the structures, r²SCAN+rVV10 converged them, and any other method is a single point on those. Where 17 saddles from the same search were set against experiments, mostly for small molecules on silicon and metals, r²SCAN+rVV10's energy from the gas was off by 0.38 eV on average (70% of their mean size), and too low in 16. Against seven measured activation energies of eliminations from silanes, halodisilanes and germanes in the gas, r²SCAN+rVV10 with zero-point terms was off by 0.18 eV on average (8%), and missed our mark on the changes between like reactions (0.28 eV off, or about 100% of their mean size). On those molecules ωB97M-V (7%) and CCSD(T) (5%) met our marks. The highest step of one atom's removal didn't predict the measured activation energies of eight whole etches of Si and SiO₂, and missed our mark. Three of those, all by halogens or their atoms, had a stage for which no path to a stable product was found, and the other five were off by 0.8 eV on average (about 80%). RPBE has no dispersion term, so can put a state that dispersion binds, as it does a large adsorbed molecule, far too high. The methods' agreement is therefore also counted without it. A value “on a cluster” is a hybrid's on the slab, corrected to the named method on a cluster that is cut from it, and so isn't independent of that hybrid's."], "members": [{"member": "1 CH₂, bond to *CH₂ (a back bond)", "r²SCAN+rVV10": -0.72, "CCSD(T) on a cluster": -0.62, "rev-vdW-DF2": -0.66, "RPBE": -0.41, "ωB97M-V": -0.63}, {"member": "1 NH, bond to *NH (a back bond)", "note": "The bond may stay as a dative one, so this is an addition across it.", "CCSD(T) on a cluster": -0.61, "HSE06-D3(BJ)": -0.62, "rev-vdW-DF2": -0.62, "RPBE": -0.36, "ωB97M-V": -0.62}, {"member": "1 S, bond to *O (a back bond)", "r²SCAN+rVV10": -0.73, "CCSD(T) on a cluster": -0.63, "HSE06-D3(BJ)": -0.69, "rev-vdW-DF2": -0.66, "RPBE": -0.41, "ωB97M-V": -0.64}, {"member": "2 CH₂, bond to *CH₂ (a back bond)", "r²SCAN+rVV10": -0.69, "CCSD(T) on a cluster": -0.61, "HSE06-D3(BJ)": -0.63, "rev-vdW-DF2": -0.62, "RPBE": -0.36, "ωB97M-V": -0.62}, {"member": "2 NH, bond to *NH (a back bond)", "note": "Its own record lists a doubt. The bond may stay as a dative one, so this is an addition across it.", "CCSD(T) on a cluster": -0.61, "HSE06-D3(BJ)": -0.62, "rev-vdW-DF2": -0.62, "RPBE": -0.37, "ωB97M-V": -0.61}, {"member": "3 NH, bond to *NH (a back bond)", "CCSD(T) on a cluster": -0.61, "HSE06-D3(BJ)": -0.63, "rev-vdW-DF2": -0.62, "RPBE": -0.37, "ωB97M-V": -0.62}, {"member": "none, bond to *O (a back bond)", "r²SCAN+rVV10": -0.67, "CCSD(T) on a cluster": -0.6, "HSE06-D3(BJ)": -0.62, "rev-vdW-DF2": -0.62, "RPBE": -0.36, "ωB97M-V": -0.61}]}, {"quantity": "the reaction energy, in eV", "methods_and_checks": ["Plane-wave PAW DFT on slabs in the DFT code, with no zero-point terms. A learned potential proposed the structures, r²SCAN+rVV10 converged them, and any other method is a single point on those. Where 17 saddles from the same search were set against experiments, mostly for small molecules on silicon and metals, r²SCAN+rVV10's energy from the gas was off by 0.38 eV on average (70% of their mean size), and too low in 16. Against seven measured activation energies of eliminations from silanes, halodisilanes and germanes in the gas, r²SCAN+rVV10 with zero-point terms was off by 0.18 eV on average (8%), and missed our mark on the changes between like reactions (0.28 eV off, or about 100% of their mean size). On those molecules ωB97M-V (7%) and CCSD(T) (5%) met our marks. The highest step of one atom's removal didn't predict the measured activation energies of eight whole etches of Si and SiO₂, and missed our mark. Three of those, all by halogens or their atoms, had a stage for which no path to a stable product was found, and the other five were off by 0.8 eV on average (about 80%). RPBE has no dispersion term, so can put a state that dispersion binds, as it does a large adsorbed molecule, far too high. The methods' agreement is therefore also counted without it. A value “on a cluster” is a hybrid's on the slab, corrected to the named method on a cluster that is cut from it, and so isn't independent of that hybrid's."], "members": [{"member": "1 CH₂, bond to *CH₂ (a back bond)", "r²SCAN+rVV10": -0.63, "CCSD(T) on a cluster": -0.58, "HSE06-D3(BJ)": -0.41, "rev-vdW-DF2": -0.35, "RPBE": 0.22, "ωB97M-V": -0.54}, {"member": "1 NH, bond to *NH (a back bond)", "note": "The bond may stay as a dative one, so this is an addition across it. It's to the lowest product found. The path's own is -0.53 eV in r²SCAN+rVV10.", "r²SCAN+rVV10": -0.62, "CCSD(T) on a cluster": -0.44, "HSE06-D3(BJ)": -0.46, "rev-vdW-DF2": -0.45, "RPBE": 0.01, "ωB97M-V": -0.51}, {"member": "1 S, bond to *O (a back bond)", "note": "It's to the lowest product found, which is at another bond or site than the path. The path's own is +0.03 eV in r²SCAN+rVV10.", "r²SCAN+rVV10": -0.34, "CCSD(T) on a cluster": -0.23, "HSE06-D3(BJ)": -0.21, "rev-vdW-DF2": -0.26, "RPBE": -0.03, "ωB97M-V": -0.28}, {"member": "2 CH₂, bond to *CH₂ (a back bond)", "r²SCAN+rVV10": -1.07, "CCSD(T) on a cluster": -0.99, "HSE06-D3(BJ)": -0.84, "rev-vdW-DF2": -0.81, "RPBE": -0.28, "ωB97M-V": -0.97}, {"member": "2 NH, bond to *NH (a back bond)", "note": "Its own record lists a doubt. The bond may stay as a dative one, so this is an addition across it. It's to the lowest product found. The path's own is -0.42 eV in r²SCAN+rVV10.", "r²SCAN+rVV10": -0.62, "CCSD(T) on a cluster": -0.45, "HSE06-D3(BJ)": -0.44, "rev-vdW-DF2": -0.41, "RPBE": 0.02, "ωB97M-V": -0.5}, {"member": "3 NH, bond to *NH (a back bond)", "note": "It's to the lowest product found, which is at another bond or site than the path. The path's own is -0.61 eV in r²SCAN+rVV10.", "r²SCAN+rVV10": -0.73, "CCSD(T) on a cluster": -0.64, "HSE06-D3(BJ)": -0.58, "rev-vdW-DF2": -0.62, "RPBE": -0.31, "ωB97M-V": -0.67}, {"member": "none, bond to *O (a back bond)", "note": "It's to the lowest product found, which is at another bond or site than the path. The path's own is +0.05 eV in r²SCAN+rVV10.", "r²SCAN+rVV10": -0.47, "CCSD(T) on a cluster": -0.36, "HSE06-D3(BJ)": -0.32, "rev-vdW-DF2": -0.35, "RPBE": -0.06, "ωB97M-V": -0.41}], "agreement": {"margin": 0.03, "all methods but CCSD(T) on a cluster and RPBE": {"on_each_member's_sign": {"agree": 7, "disagree": 0}, "on_each_pair's_order": {"agree": 17, "disagree": 1, "too_close_to_tell": 3}}, "all methods": {"on_each_member's_sign": {"agree": 3, "disagree": 1, "too_close_to_tell": 3}, "on_each_pair's_order": {"agree": 10, "disagree": 8, "too_close_to_tell": 3}}, "HSE06-D3(BJ) against r²SCAN+rVV10": {"on_each_member's_sign": {"agree": 7, "disagree": 0}, "on_each_pair's_order": {"agree": 18, "disagree": 0, "too_close_to_tell": 3}, "mean_difference": 0.174, "mean_absolute_difference_as_percent_of_the_mean_size": 27.2, "mean_absolute_difference_in_changes_between_members_as_percent_of_their_mean_size": 17.3}, "rev-vdW-DF2 against r²SCAN+rVV10": {"on_each_member's_sign": {"agree": 7, "disagree": 0}, "on_each_pair's_order": {"agree": 17, "disagree": 0, "too_close_to_tell": 4}, "mean_difference": 0.176, "mean_absolute_difference_as_percent_of_the_mean_size": 27.5, "mean_absolute_difference_in_changes_between_members_as_percent_of_their_mean_size": 36.4}, "ωB97M-V against r²SCAN+rVV10": {"on_each_member's_sign": {"agree": 7, "disagree": 0}, "on_each_pair's_order": {"agree": 18, "disagree": 0, "too_close_to_tell": 3}, "mean_difference": 0.0857, "mean_absolute_difference_as_percent_of_the_mean_size": 13.4, "mean_absolute_difference_in_changes_between_members_as_percent_of_their_mean_size": 11.8}, "CCSD(T) on a cluster against r²SCAN+rVV10": {"on_each_member's_sign": {"agree": 7, "disagree": 0}, "on_each_pair's_order": {"agree": 18, "disagree": 0, "too_close_to_tell": 3}, "mean_difference": 0.113, "mean_absolute_difference_as_percent_of_the_mean_size": 17.6, "mean_absolute_difference_in_changes_between_members_as_percent_of_their_mean_size": 21.7}, "RPBE against r²SCAN+rVV10": {"on_each_member's_sign": {"agree": 3, "disagree": 1, "too_close_to_tell": 3}, "on_each_pair's_order": {"agree": 10, "disagree": 6, "too_close_to_tell": 5}, "mean_difference": 0.579, "mean_absolute_difference_as_percent_of_the_mean_size": 90.4, "mean_absolute_difference_in_changes_between_members_as_percent_of_their_mean_size": 95.6}}}]}